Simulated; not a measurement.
{"formula": "NbCo2", "space_group": "Fd-3m", "property": "relaxed structure and ground state", "method": {"name": "PBEsol", "program": "dft", "in_general": "The crystal is relaxed with density functional theory in a plane-wave PAW code, using PBEsol, a GGA functional, with spin. DFT starts from a learned potential's guess (PET-MAD or PET-OMat) where that lies near the starting structure, and from the starting structure too where the guess goes far. A few collinear magnetic orders are tried wherever a moment survives, and the relaxation keeps the starting symmetry unless such an order lowers it. All this is at 0 K, for perfectly ordered crystals, without zero-point energy, spin–orbit coupling, a Hubbard U or long-range dispersion forces."}, "values": {"volume_Å3_per_atom": 12.23, "density_g_per_cm3": 9.54, "formation_energy_eV_per_atom": -0.198, "band_gap_eV": 0.0, "magnetic_order": "none"}, "structure": {"origin_choice": 2, "cell": {"a": 6.645}, "sites": [["Nb", "8a", 0.125, 0.125, 0.125], ["Co", "16d", 0.5, 0.5, 0.5]], "relaxed_in": "PBEsol", "starting_structure": "a measured one from the Crystallography Open Database", "before_relaxation": {"space_group": "Fd-3m", "origin_choice": 2, "cell": {"a": 6.774}, "sites": [["Nb", "8a", 0.125, 0.125, 0.125], ["Co", "16d", 0.5, 0.5, 0.5]]}}, "measured": ["Measured at an unlisted temperature: a = 6.774 Å (Pargeter and Hume-Rothery, Journal of the Less-Common Metals 12, 366, 1967; COD 1525052). The relaxed volume is 5.6% smaller."], "notes_on_the_results": {"notes": ["Relaxed NbCo₂: space group Fd-3m, 6 atoms in the primitive cell, 12.23 Å³ per atom, 9.54 g/cm³", "Neighbours: Nb has 12 Co at 2.75 Å and 4 Nb at 2.88 Å. Co has 6 Co at 2.35 Å and 6 Nb at 2.75 Å [icosahedron].", "Formation energy: −0.198 eV per atom, from bcc Nb (space group Im-3m) and ferromagnetic hcp Co (space group P6_3/mmc).", "Magnetism: no moments. No lower state came from starting with parallel or opposed spins. The first, coarse run had moments, which died in the relaxation.", "Band gap (PBEsol): none, so it is a metal. The density of states at the Fermi level, averaged over about 0.1 eV, is 1.52 per eV per atom."]}, "run_times": {"this_calculation": ["PBEsol single point, 11 runs: from 3 s (6 atoms, 5×5×5 k-mesh, spin-polarised) to 20 s (12 atoms, 256 k-points, spin-polarised, light settings) on 4 vCPUs (AMD EPYC), summing to 89 s.", "PBEsol relaxation, 2 runs (6 atoms, 8×8×8 k-mesh, spin-polarised, 5 steps): 7 s each on 4 vCPUs (AMD EPYC).", "PBEsol single point with band energies (6 atoms, 9×9×9 k-mesh, bands at 108 k-points): 9 s on 4 vCPUs (AMD EPYC).", "Together these used 7.5 vCPU-minutes."]}}